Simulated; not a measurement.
{"formula": "Ti2Mo4Ga3C3", "space_group": "C2/c", "property": "plasma frequency and Fermi velocity", "method": {"name": "r²SCAN", "program": "The DFT code and BoltzTraP2 26.3.1", "known_error": "In our tests on 28 metals, its plasma frequencies missed the measured ones by 13% in the median and were mostly too high, most of all in the magnets Fe and FeSn, at 1.7 and 2.6 times the measured."}, "notes": ["BoltzTraP2 interpolated the bands from 468 irreducible k-points. The sums over the Fermi surface are at 300 K, without spin–orbit coupling. The plasma frequency is Drude's, unscreened. All electrons are taken to have one mean free path λ, which isn't calculated. Correlations that make electrons heavier are left out."], "structure": {"cell": {"a": 9.169, "b": 5.307, "c": 13.445, "beta": 103.19}, "sites": [["Ti", "8f", 0.0532, 0.0838, 0.9082], ["Mo", "8f", 0.1122, 0.4179, 0.0859], ["Mo", "8f", 0.2206, 0.4166, 0.4141], ["Ga", "4e", 0, 0.5689, 0.25], ["Ga", "8f", 0.1736, 0.0901, 0.2493], ["C", "4c", 0.25, 0.25, 0], ["C", "8f", 0.0814, 0.2436, 0.5]], "relaxed_in": "r²SCAN", "starting_structure": "a calculated one from the Open Quantum Materials Database"}, "values": {"plasma_frequency_eV": 3.04, "rms_fermi_velocity_1e5_m_per_s": 3.22, "resistivity_times_mean_free_path_1e-16_ohm_m2": 18.7, "lowest_plasma_frequency_eV": 2.04, "highest_plasma_frequency_eV": 3.51, "resistivity_times_mean_free_path_along_best_axis_1e-16_ohm_m2": 14.7, "resistivity_times_mean_free_path_along_worst_axis_1e-16_ohm_m2": 32.8}, "ground_state": {"method": "r²SCAN", "program": "dft", "energy_above_hull_meV_per_atom": 53, "magnetic_order": "none"}, "notes_on_the_results": {"notes": ["The plasma frequency is 3.51 eV at 3° from a, 3.34 along b and 2.04 at 3° from the normal to the ab plane, with a root mean square of 3.04. On their own k-mesh, these sums have 0.45 states per eV and atom at the Fermi level.", "The resistivity times λ is 14.7 × 10⁻¹⁶ Ω m² at 2° from a, 16.2 along b and 32.8 at 2° from the normal to the ab plane, with a harmonic mean of 18.7."]}, "run_times": {"this_property": ["r²SCAN single point with band energies, 5 runs (24 atoms, 160 k-points): from 38 s (bands at 198 k-points) to 73 s (bands at 468 k-points) on 16 vCPUs, summing to 4.5 min.", "BoltzTraP2, band interpolation and Boltzmann transport, 3 runs (24 atoms, 12 bands): from 4 s (70 irreducible k-points) to 5 s (468 irreducible k-points) on 4 vCPUs (AMD EPYC), summing to 13 s.", "Together these used 72 vCPU-minutes."]}}